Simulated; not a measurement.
{"material": "amorphous Lu₀.₆Zr₀.₄O₁.₇ on GaN", "family": "amorphous insulators on GaN and silicon carbide", "design": {"channel": "GaN", "host": "Lu", "guest": "Zr", "share": 0.4, "nitrogen": 0}, "what": "one cell of amorphous Lu₀.₆Zr₀.₄O₁.₇", "formula": "Lu22Zr15O63", "method": "Quenched from the melt with the learned potential PET-MAD, which also gave the vibrations, and relaxed with its cell in r²SCAN (our DFT code). The gap with vibrations is from one snapshot, so its difference from the gap at rest is noisy. A gap is at Γ. It passes over one filled level for every 20 anions, and up to as many empty ones that are spread over fewer than ten atoms. The optical permittivity is from r²SCAN in VASP.", "check_against_measurements": {"summary": "Barriers for holes were compared with 18 photoemission values from three groups, mostly of simple oxides on GaN. A change of insulator within one group's values was 0.63 eV off, against 1.03 eV for predicting no change, but among the metal oxides alone it was hardly better than predicting no change. Barriers for electrons failed the same check (1.6 eV off, no better than no change), and oxynitrides, the interface's own dipole and the other properties are unchecked.", "properties": {"barrier for holes": {"bar": "missed, with an error in a change of 0.63 eV, where 0.5 was allowed and predicting no change gives 1.03", "least_change_taken_as_resolved": "0.65 eV"}}, "failed": {"barrier for electrons": "an error in a change of 1.63 eV, against a bar of 0.50 and 1.60 for predicting no change"}}, "known_limit": "Against 12 measured cases on GaN and SiC, ten of this method's conduction edges were within about 0.8 eV, as often high as low. MgO's was about 3 eV too low, and that of an oxide of Al and Ti 1.5 eV too high. So a change in the barrier for electrons between insulators was no better than predicting none.", "caveats": ["By our own rule, a cell is partly crystallised if its cations' strongest Bragg peak is over half a perfect crystal's. Glassy ones have 0.15 to 0.4 of it, and some lie between.", "The hybrid's gaps of these glasses can miss those of real films by about 2 eV either way. Silica's is 9.9 eV against a measured 8.9 (Afanas'ev and Stesmans, 2000), and MgO's barriers on GaN are 2.3 eV for holes and 0.1 for electrons, against a measured 1.2 and 2.8 (Supardan and colleagues, 2019)."], "quench_ps": 13.8, "partly_crystallised": false, "density_g_cm3": 7.603, "optical_permittivity_zz": 4.01, "gap_ev": {"r2scan": 4.003, "hse06": 5.092, "dielectric_dependent_pbe0": 5.835, "dielectric_dependent_pbe0_with_vibrations": 5.72}, "cations": {"Lu": {"anions_around": 6.455, "median_bond_angstrom": 2.247}, "Zr": {"anions_around": 6.133, "median_bond_angstrom": 2.116}}, "largest_force_left_ev_angstrom": 0.039, "structure_from_learned_potential": {"lattice_angstrom": [[11.08, 0.0, 0.0], [0.0, 11.08, 0.0], [0.0, 0.0, 11.08]], "sites_fractional": [["O", 0.8263, 0.2248, 0.871], ["Lu", 0.7178, 0.3394, 0.0249], ["Lu", 0.4984, 0.1813, 0.6067], ["Lu", 0.299, 0.4868, 0.1812], ["O", 0.3513, 0.8003, 0.8166], ["O", 0.6715, 0.3917, 0.5724], ["O", 0.7558, 0.9832, 0.0596], ["Lu", 0.7171, 0.0732, 0.8817], ["Lu", 0.8129, 0.2687, 0.6778], ["Zr", 0.55, 0.495, 0.7115], ["O", 0.0664, 0.1358, 0.0743], ["O", 0.3931, 0.5082, 0.3407], ["Lu", 0.1063, 0.7488, 0.2268], ["Zr", 0.2007, 0.1257, 0.727], ["O", 0.4942, 0.8271, 0.0227], ["O", 0.1653, 0.3391, 0.3796], ["O", 0.9453, 0.6812, 0.9327], ["O", 0.5884, 0.306, 0.2727], ["Lu", 0.7783, 0.6119, 0.2549], ["O", 0.9623, 0.6091, 0.1905], ["Zr", 0.0505, 0.8147, 0.7974], ["Lu", 0.7646, 0.2502, 0.3344], ["O", 0.1453, 0.655, 0.7879], ["O", 0.2443, 0.8601, 0.1482], ["O", 0.4166, 0.574, 0.063], ["Zr", 0.0248, 0.4847, 0.3335], ["O", 0.8773, 0.4504, 0.7106], ["Zr", 0.5856, 0.9122, 0.1551], ["O", 0.6862, 0.5059, 0.1288], ["Lu", 0.5295, 0.7489, 0.4635], ["O", 0.4044, 0.5623, 0.7962], ["O", 0.7163, 0.7582, 0.1383], ["Zr", 0.0503, 0.5258, 0.694], ["O", 0.1309, 0.8211, 0.6282], ["O", 0.6117, 0.9281, 0.8097], ["O", 0.8735, 0.9132, 0.5822], ["O", 0.1521, 0.0689, 0.5595], ["Lu", 0.2915, 0.3978, 0.7824], ["O", 0.1165, 0.0028, 0.8373], ["O", 0.6853, 0.1185, 0.674], ["O", 0.381, 0.0672, 0.727], ["Zr", 0.1541, 0.2243, 0.2224], ["Zr", 0.84, 0.816, 0.0085], ["O", 0.007, 0.4462, 0.521], ["O", 0.3564, 0.8038, 0.5176], ["O", 0.9343, 0.6831, 0.6738], ["Lu", 0.4088, 0.192, 0.0179], ["O", 0.4687, 0.3332, 0.7283], ["O", 0.0993, 0.4346, 0.8499], ["Lu", 0.7387, 0.8135, 0.7148], ["O", 0.6916, 0.6255, 0.6777], ["O", 0.6413, 0.8768, 0.5532], ["Zr", 0.9, 0.0619, 0.1847], ["O", 0.2632, 0.0991, 0.2901], ["O", 0.7943, 0.0239, 0.3239], ["O", 0.1897, 0.6217, 0.0985], ["O", 0.4131, 0.0699, 0.468], ["O", 0.0005, 0.1701, 0.3105], ["O", 0.8335, 0.4351, 0.3484], ["Lu", 0.0101, 0.2679, 0.9064], ["O", 0.8883, 0.4245, 0.9736], ["O", 0.8592, 0.1884, 0.5097], ["O", 0.4588, 0.5613, 0.5592], ["O", 0.5862, 0.1933, 0.9536], ["O", 0.5318, 0.8387, 0.2988], ["Lu", 0.0536, 0.2285, 0.5133], ["Zr", 0.2932, 0.4332, 0.4774], ["Lu", 0.3144, 0.7291, 0.0044], ["Zr", 0.162, 0.9723, 0.0289], ["O", 0.3336, 0.2902, 0.1662], ["Lu", 0.5905, 0.6283, 0.0203], ["Zr", 0.739, 0.0275, 0.5081], ["O", 0.715, 0.7251, 0.9002], ["Lu", 0.8079, 0.5625, 0.8465], ["O", 0.2478, 0.2383, 0.8853], ["Lu", 0.8084, 0.5387, 0.5374], ["O", 0.5033, 0.077, 0.1708], ["O", 0.6413, 0.4776, 0.8855], ["Lu", 0.5622, 0.4452, 0.4037], ["O", 0.0189, 0.2219, 0.7156], ["O", 0.8743, 0.9007, 0.845], ["Lu", 0.3048, 0.6916, 0.6653], ["O", 0.8133, 0.2157, 0.147], ["O", 0.0912, 0.8675, 0.3778], ["O", 0.9834, 0.899, 0.1215], ["O", 0.6196, 0.1474, 0.4369], ["O", 0.1669, 0.5892, 0.3471], ["O", 0.2371, 0.2895, 0.6264], ["Zr", 0.4535, 0.1709, 0.3224], ["O", 0.0976, 0.3998, 0.1651], ["O", 0.2221, 0.5201, 0.6212], ["O", 0.3352, 0.0213, 0.9805], ["Lu", 0.26, 0.9575, 0.4455], ["Zr", 0.9923, 0.8015, 0.5115], ["Lu", 0.0386, 0.536, 0.0229], ["O", 0.4279, 0.3101, 0.4646], ["O", 0.6641, 0.6112, 0.4099], ["O", 0.92, 0.6604, 0.4176], ["O", 0.1398, 0.8129, 0.9532], ["Zr", 0.4405, 0.9421, 0.8484]]}, "structure_after_r2scan": {"lattice_angstrom": [[11.122, 0.059, -0.286], [0.059, 11.038, 0.05], [-0.286, 0.05, 11.084]], "sites_fractional": [["O", 0.8255, 0.2255, 0.8693], ["Lu", 0.7235, 0.3381, 0.0145], ["Lu", 0.4975, 0.1768, 0.6075], ["Lu", 0.3098, 0.475, 0.1648], ["O", 0.3459, 0.8017, 0.8256], ["O", 0.6722, 0.3912, 0.5688], ["O", 0.7577, 0.9824, 0.056], ["Lu", 0.718, 0.0709, 0.8767], ["Lu", 0.8145, 0.2664, 0.6734], ["Zr", 0.5539, 0.4942, 0.7024], ["O", 0.0641, 0.1405, 0.0738], ["O", 0.382, 0.5121, 0.3313], ["Lu", 0.1074, 0.7521, 0.2326], ["Zr", 0.2033, 0.1293, 0.7343], ["O", 0.4998, 0.8287, 0.0244], ["O", 0.1581, 0.3396, 0.3846], ["O", 0.9475, 0.684, 0.9324], ["O", 0.5783, 0.3109, 0.2709], ["Lu", 0.7753, 0.6083, 0.2516], ["O", 0.9638, 0.6099, 0.1918], ["Zr", 0.0483, 0.8165, 0.8002], ["Lu", 0.757, 0.2535, 0.3298], ["O", 0.1455, 0.6551, 0.7943], ["O", 0.2436, 0.8635, 0.1582], ["O", 0.4154, 0.5694, 0.0472], ["Zr", 0.0243, 0.4866, 0.3369], ["O", 0.8804, 0.4487, 0.7106], ["Zr", 0.5955, 0.9106, 0.1613], ["O", 0.6861, 0.5037, 0.1165], ["Lu", 0.5271, 0.7463, 0.463], ["O", 0.4184, 0.5674, 0.7884], ["O", 0.7217, 0.7586, 0.1355], ["Zr", 0.0538, 0.5234, 0.6977], ["O", 0.1288, 0.8216, 0.6341], ["O", 0.6074, 0.927, 0.8039], ["O", 0.8738, 0.9124, 0.5829], ["O", 0.1551, 0.0725, 0.565], ["Lu", 0.3019, 0.4002, 0.7842], ["O", 0.1132, 0.0089, 0.8422], ["O", 0.6886, 0.1152, 0.6701], ["O", 0.3817, 0.0684, 0.731], ["Zr", 0.1502, 0.2252, 0.2278], ["Zr", 0.8407, 0.8154, 0.0083], ["O", 0.0044, 0.4464, 0.5237], ["O", 0.3571, 0.8052, 0.5219], ["O", 0.9338, 0.6807, 0.6733], ["Lu", 0.4148, 0.1845, 0.0233], ["O", 0.4717, 0.3343, 0.7212], ["O", 0.1067, 0.4344, 0.8571], ["Lu", 0.737, 0.816, 0.7112], ["O", 0.6893, 0.6284, 0.6685], ["O", 0.6408, 0.8781, 0.5464], ["Zr", 0.8981, 0.0589, 0.1887], ["O", 0.2614, 0.0954, 0.291], ["O", 0.7866, 0.0167, 0.3182], ["O", 0.1963, 0.625, 0.1124], ["O", 0.4137, 0.0667, 0.47], ["O", 0.0045, 0.1596, 0.3125], ["O", 0.8373, 0.4323, 0.3445], ["Lu", 0.0108, 0.2692, 0.9069], ["O", 0.8946, 0.4254, 0.9731], ["O", 0.8569, 0.1878, 0.5044], ["O", 0.4519, 0.5565, 0.5486], ["O", 0.5875, 0.1883, 0.952], ["O", 0.5348, 0.8296, 0.2953], ["Lu", 0.0516, 0.2311, 0.5158], ["Zr", 0.2894, 0.4474, 0.475], ["Lu", 0.3153, 0.7394, 0.0187], ["Zr", 0.161, 0.9774, 0.0331], ["O", 0.3338, 0.2778, 0.169], ["Lu", 0.5878, 0.6243, 0.002], ["Zr", 0.738, 0.0267, 0.5025], ["O", 0.716, 0.7244, 0.8959], ["Lu", 0.8134, 0.5636, 0.8419], ["O", 0.2627, 0.2413, 0.8889], ["Lu", 0.8089, 0.5395, 0.5344], ["O", 0.5066, 0.0733, 0.177], ["O", 0.6487, 0.4758, 0.8747], ["Lu", 0.5528, 0.4444, 0.4028], ["O", 0.0171, 0.2235, 0.7166], ["O", 0.8713, 0.9029, 0.845], ["Lu", 0.3002, 0.6981, 0.6703], ["O", 0.8099, 0.2155, 0.1495], ["O", 0.0861, 0.8687, 0.3825], ["O", 0.9853, 0.8997, 0.1233], ["O", 0.6158, 0.1483, 0.4331], ["O", 0.1599, 0.5925, 0.3758], ["O", 0.2303, 0.2928, 0.6361], ["Zr", 0.4483, 0.1694, 0.3229], ["O", 0.1071, 0.4016, 0.1643], ["O", 0.2226, 0.5236, 0.6257], ["O", 0.334, 0.0167, 0.9835], ["Lu", 0.2562, 0.9618, 0.4506], ["Zr", 0.9894, 0.8005, 0.512], ["Lu", 0.0451, 0.5391, 0.0256], ["O", 0.4175, 0.31, 0.4609], ["O", 0.6592, 0.6062, 0.402], ["O", 0.9112, 0.6626, 0.4161], ["O", 0.1399, 0.8158, 0.9582], ["Zr", 0.4418, 0.9397, 0.8546]]}, "run_times": ["r²SCAN and HSE06 on the channel's crystal in our DFT code (4 atoms): 11 s on 16 vCPUs (Intel Xeon).", "melt, quench and vibrations of the glass with PET-MAD, 6 runs (100 atoms): 1,894 to 2,668 s each on 4 vCPUs (AMD EPYC).", "r²SCAN relaxation of the glass in our DFT code, 6 runs (100 atoms): 216 to 602 s each on 16 vCPUs (AMD EPYC).", "levels of the glass in our DFT code, once with HSE06 and twice with dielectric-dependent PBE0, 6 runs (100 atoms): 391 to 844 s each on 16 vCPUs (AMD EPYC, Intel Xeon).", "melt and quench of the insulator on the channel with PET-MAD, 10 runs (285 atoms): 1,438 to 1,776 s each on 16 vCPUs (AMD EPYC).", "r²SCAN relaxation of the stack in our DFT code, 10 runs (375 atoms): 479 to 1,778 s each on 16 vCPUs (AMD EPYC, Intel Xeon)."]}